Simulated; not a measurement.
{"formula": "Ag5Zn2Al5", "space_group": "C2/m", "property": "plasma frequency and Fermi velocity", "method": {"name": "r²SCAN", "program": "The DFT code and BoltzTraP2 26.3.1", "known_error": "In our tests on 28 metals, its plasma frequencies missed the measured ones by 13% in the median and were mostly too high, most of all in the magnets Fe and FeSn, at 1.7 and 2.6 times the measured."}, "notes": ["BoltzTraP2 interpolated the bands from 5994 irreducible k-points. The sums over the Fermi surface are at 300 K, without spin–orbit coupling. The plasma frequency is Drude's, unscreened. All electrons are taken to have one mean free path λ, which isn't calculated. Correlations that make electrons heavier are left out."], "values": {"plasma_frequency_eV": 5.81, "rms_fermi_velocity_1e5_m_per_s": 8.54, "resistivity_times_mean_free_path_1e-16_ohm_m2": 13.5, "lowest_plasma_frequency_eV": 5.09, "highest_plasma_frequency_eV": 6.57, "resistivity_times_mean_free_path_along_best_axis_1e-16_ohm_m2": 11.4, "resistivity_times_mean_free_path_along_worst_axis_1e-16_ohm_m2": 17.6}, "structure": {"cell": {"a": 14.482, "b": 2.853, "c": 10.406, "beta": 116.17}, "sites": [["Ag", "2a", 0, 0, 0], ["Ag", "4i", 0.0332, 0, 0.7506], ["Ag", "4i", 0.1621, 0, 0.4978], ["Zn", "4i", 0.3612, 0, 0.7506], ["Al", "2d", 0, 0.5, 0.5], ["Al", "4i", 0.3004, 0, 0.2505], ["Al", "4i", 0.3324, 0, -0.0015]], "relaxed_in": "r²SCAN", "starting_structure": "a calculated one from the Alexandria database"}, "ground_state": {"method": "r²SCAN", "program": "dft", "energy_above_hull_meV_per_atom": 47, "magnetic_order": "none"}, "notes_on_the_results": {"notes": ["The plasma frequency is 6.57 eV at 4° from the normal to the ab plane, 5.68 along b and 5.09 at 4° from a, with a root mean square of 5.81. On their own k-mesh, these sums have 0.28 states per eV and atom at the Fermi level.", "The resistivity times λ is 11.4 × 10⁻¹⁶ Ω m² at 6° from the normal to the ab plane, 12.9 along b and 17.6 at 6° from a, with a harmonic mean of 13.5."]}, "run_times": {"this_property": ["r²SCAN single point with band energies, 15 runs (12 atoms, 240 k-points): from 11 s (bands at 111 k-points) to 33 s (bands at 1,083 k-points) on 16 vCPUs (AMD EPYC), summing to 5.0 min.", "BoltzTraP2, band interpolation and Boltzmann transport, 4 runs (12 atoms, 5 bands): from 13 s (111 irreducible k-points) to 36 s (2,166 irreducible k-points) on 4 vCPUs (AMD EPYC), summing to 79 s.", "BoltzTraP2, band interpolation and Boltzmann transport (12 atoms, 5 bands, 5,994 irreducible k-points): 92 s on 32 vCPUs (AMD EPYC).", "Together these used 2.2 vCPU-hours."]}}